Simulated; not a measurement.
{"formula": "CrHfF6", "space_group": "I4/mmm", "property": "infrared spectrum", "method": {"name": "r²SCAN+U (U = 1 eV on Cr), from the harmonic vibrations at Γ and the Born charges, with those charges from Berry phases, and with the electronic permittivity in HSE06", "program": "dft", "known_error": "In our tests of r²SCAN on 200 measured infrared and Raman lines of 41 crystals, half of the frequencies were within 1.6% and nine in ten within 7%, soft ones worst, but no intensity was compared with a measurement; none of those tests was on a magnet."}, "notes": ["In our tests HSE06's electronic permittivity was 5% below the measured one in MnO, and 7 to 25% below PBEsol+U's in four oxides.", "Only a few kinds of bond are examined in naming a mode's motion, so it may also stretch others.", "The magnetic order has less symmetry than the atoms, and the modes are averaged over its domains, so any splitting that it causes is left out.", "The lines are at their harmonic, transverse frequencies, and a negative one is imaginary. Stability away from Γ wasn't calculated. Intensities are areas, averaged over directions and for a mole of the formula as it's written. A relative one has the largest as 100, and is null where symmetry forbids the line. Brackets give the direction of the field that is absorbed. Only the main shares of the kinetic energy are given.", "The values leave out spin–orbit coupling.", "The remaining notes are on the crystal's structure and ground state.", "In our tests on five chlorides and bromides, the gap in r²SCAN with a U was up to 1.5 eV too narrow. We have tested no fluoride, whose gap may be several eV too narrow.", "r²SCAN+U can choose the wrong magnetic order, or give one to a crystal that really has none."], "caution": "Some of these results are doubtful; see the notes after them.", "values": {"infrared_active_lines": 7, "strongest_line_cm-1": 517, "its_intensity_km_per_mol": 1508, "total_intensity_km_per_mol": 2674, "highest_polar_longitudinal_frequency_cm-1": 645, "lines": [{"frequency_cm-1": -27, "symmetry": "A2g", "relative_intensity": null, "raman_active": false, "kinetic_energy": "F 100%"}, {"frequency_cm-1": -20, "symmetry": "Eg", "relative_intensity": null, "raman_active": true, "kinetic_energy": "F 100%"}, {"frequency_cm-1": 108, "symmetry": "Eu (⊥ c)", "relative_intensity": 4, "raman_active": false, "kinetic_energy": "F 96%"}, {"frequency_cm-1": 149, "symmetry": "B1u", "relative_intensity": null, "raman_active": false, "kinetic_energy": "F 100%"}, {"frequency_cm-1": 181, "symmetry": "A2u (∥ c)", "relative_intensity": 10, "raman_active": false, "kinetic_energy": "Cr 84%", "motion": "stretches Cr–F"}, {"frequency_cm-1": 186, "symmetry": "Eu (⊥ c)", "relative_intensity": 17, "raman_active": false, "kinetic_energy": "F 79%, Hf 20%"}, {"frequency_cm-1": 199, "symmetry": "A2u (∥ c)", "relative_intensity": 5, "raman_active": false, "kinetic_energy": "F 73%, Hf 27%"}, {"frequency_cm-1": 226, "symmetry": "Eg", "relative_intensity": null, "raman_active": true, "kinetic_energy": "F 100%"}, {"frequency_cm-1": 247, "symmetry": "B1g", "relative_intensity": null, "raman_active": true, "kinetic_energy": "F 100%"}, {"frequency_cm-1": 299, "symmetry": "Eu (⊥ c)", "relative_intensity": 0, "raman_active": false, "kinetic_energy": "Cr 74%, Hf 22%"}, {"frequency_cm-1": 467, "symmetry": "B2g", "relative_intensity": null, "raman_active": true, "kinetic_energy": "F 100%", "motion": "stretches Hf–F and Cr–F"}, {"frequency_cm-1": 491, "symmetry": "A2u (∥ c)", "relative_intensity": 40, "raman_active": false, "kinetic_energy": "F 85%", "motion": "stretches Hf–F"}, {"frequency_cm-1": 512, "symmetry": "A1g", "relative_intensity": null, "raman_active": true, "kinetic_energy": "F 100%", "motion": "stretches Hf–F and Cr–F"}, {"frequency_cm-1": 517, "symmetry": "Eu (⊥ c)", "relative_intensity": 100, "raman_active": false, "kinetic_energy": "F 88%", "motion": "stretches Cr–F and Hf–F"}, {"frequency_cm-1": 662, "symmetry": "A1g", "relative_intensity": null, "raman_active": true, "kinetic_energy": "F 100%", "motion": "stretches Hf–F and Cr–F"}]}, "structure": {"cell": {"a": 5.682, "c": 8.57}, "sites": [["Cr", "2a", 0, 0, 0], ["Hf", "2b", 0, 0, 0.5], ["F", "4e", 0, 0, 0.2693], ["F", "8h", 0.2495, 0.2495, 0]], "relaxed_in": "r²SCAN+U (U = 1 eV on Cr)", "starting_structure": "a calculated one, made by putting other elements into a structure from the Materials Project or the Crystallography Open Database and relaxing it with the learned potential PET-OMat"}, "ground_state": {"method": "r²SCAN+U", "program": "dft", "energy_above_hull_meV_per_atom": 34, "magnetic_order": "antiferromagnetic"}, "notes_on_the_results": {"notes": ["By symmetry, the optical modes are 2A1g + B1g + B2g + 2Eg, seen in Raman spectra alone; 3A2u + 4Eu, seen in infrared spectra alone; and A2g + B1u, seen in neither.", "The Born charges, as means over directions and each element's atoms, are 2.44 for Cr, 4.69 for Hf and −1.19 for F. A line's dipole needn't follow from the mean Born charges, since their principal values run from −2.42 to −0.56 for F.", "The lowest vibration at Γ, at 27i cm⁻¹, is too near zero to tell whether the crystal would distort.", "The remaining notes are on the crystal's structure and ground state.", "The lowest calculated mixture of competing phases rests on the fitted energy of Cr, with which that metal's compounds are usually off by 0.1 eV for each of its atoms, and seldom by over 0.3. Alloys and other metal-rich compounds of Cr are left out in r²SCAN+U, and one of them might lower the mixture."]}, "run_times": {"this_property": ["r²SCAN+U finite-difference Γ-point phonons with their ground state (16 atoms, 72 k-points, spin-polarised): 2.3 min on 16 vCPUs (AMD EPYC).", "r²SCAN+U single point with Berry-phase polarisation, 9 runs (16 atoms, 100 k-points, spin-polarised): 24 to 84 s each on 4 vCPUs (AMD EPYC), summing to 9.1 min.", "r²SCAN+U single point with Berry-phase polarisation, 5 runs (16 atoms, 100 k-points, spin-polarised): 14 to 30 s each on 16 vCPUs (AMD EPYC), summing to 1.8 min.", "HSE06 single point (16 atoms, 16 k-points, spin-polarised): 95 s on 16 vCPUs (AMD EPYC).", "HSE06 DFPT permittivity and Born charges with their ground state (16 atoms, 16 k-points, further k-points of its own for the field's response, spin-polarised): 2.1 min on 32 vCPUs (AMD EPYC).", "Together these used 3.2 vCPU-hours."]}}